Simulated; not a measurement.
{"formula": "PtS2", "space_group": "P-3m1", "property": "point defect", "of": {"defect": "S vacancy"}, "method": {"name": "r²SCAN+rVV10 supercell at one k-point, searched from several starting structures in PBEsol, corrected for its size, and set against HSE06's band edges", "program": "VASP 6.6.1, with our DFT code for the band edges and the permittivity, our DFT code for the search for higher spins, and pydefect 0.10.1 for the correction", "known_error": "Seven anion vacancies' levels were 0.6 eV from measured ones on average; formation energies were 0.5 eV off for Schottky and Frenkel pairs, nearly all in halides, and a like calculation of neutral oxygen vacancies was 0.8 eV off."}, "notes": ["Charges from +2 to −2 were calculated, in a supercell of 54 atoms whose images lie 10.7 Å apart. There, at one mean-value k-point, away from Γ, VASP relaxed twelve defect structures with PBEsol, and then, with r²SCAN+rVV10, the best at each charge that the defect held. A relaxation stops, often at its first step in the second functional, once it is predicted to gain under 4 meV more in the first or 8 meV in the second, and that gain is counted. One that runs out of steps may have up to 50 meV left. The size correction (after Kumagai and Oba) uses a static permittivity of 9.8 to 19.3 by axis."], "caution": "The crystal's structure or ground state is in some doubt; see the notes after the results.", "values": {"host_band_gap_eV": 1.22, "stable_charges": [0, -1], "transition_levels": [{"charges": "0/-1", "above_valence_band_eV": 0.82, "below_conduction_band_eV": 0.4}], "formation_energy_with_fermi_level_at_valence_band_top_eV": {"0": 1.8, "-1": 2.62, "-2": 3.95}, "formation_energy_with_fermi_level_in_mid_gap_eV": 1.8, "growth_for_these_energies": {"favours_the_defect": "most", "chemical_potentials_from_elements_at_0_K_eV": {"S": -0.29}, "in_equilibrium_with": ["solid PtS from the Materials Project"]}, "opposite_growth": {"chemical_potentials_from_elements_at_0_K_eV": {"S": 0.0}, "in_equilibrium_with": ["elemental S"], "adds_to_formation_energy_eV": 0.3}, "unpaired_electrons": {"0": 0, "-1": 1}, "capture_of_a_carrier": {"charge_before": -1, "captures": "hole", "zero_phonon_line_eV": 0.82, "relaxation_energy_eV": 0.15, "mean_phonon_energy_meV": 30, "huang_rhys_factor": null, "classical_barrier_to_nonradiative_capture_eV": null, "emission_peak_if_radiative_eV": 0.67, "emission_width_at_300_K_eV": 0.22}}, "structure": {"cell": {"a": 3.552, "c": 5.128}, "sites": [["Pt", "1a", 0, 0, 0], ["S", "2d", "1/3", "2/3", 0.2391]], "relaxed_in": "r²SCAN+rVV10", "starting_structure": "a calculated one from the Open Quantum Materials Database"}, "ground_state": {"method": "r²SCAN+rVV10", "program": "our DFT code", "energy_above_hull_meV_per_atom": 0, "magnetic_order": "none"}, "notes_on_the_results": {"notes": ["Aligned by the mean electrostatic potential, HSE06's valence-band top lies 0.21 eV below r²SCAN+rVV10's, and its conduction-band bottom 0.23 eV above r²SCAN+rVV10's, whose gap is 0.78 eV with the supercell's settings. These values leave out spin–orbit coupling, which widens the ground state's gap by 0.05 eV. Unless it is said below, a deep level stays put while those edges move, so its depth changes by that edge's shift.", "At a charge of 0, its 3 nearest Pt (at first 2.39 Å away) move by under 0.05 Å on average. At a charge of −1, with one unpaired electron and 80% of the atoms' spin on three Pt and two S, its 3 nearest Pt (at first 2.39 Å away) move by under 0.05 Å on average.", "Where a closed shell's last filled and first empty orbitals lay close in energy and were at least partly localised, our DFT code relaxed it in r²SCAN+rVV10 both without spin and as a triplet. For the charge of −2, where they lay 0.31 eV apart, the triplet was then relaxed in VASP too, and there it lies 0.47 eV lower than the closed shell once the spread carriers have moved with the band edges (no higher or lower before), and so takes its place. No state with opposed spins and no net moment was sought.", "At a charge of −1 the defect can capture a hole from the valence-band top, which frees 0.82 eV. The atoms then move, by 1.7 amu^½ Å in mass-weighted distance, and give 0.15 eV to phonons, so the emission peaks at 0.67 eV. By the forces that set off that motion, the phonons' mean energy is 30 meV. That makes the band 0.16 eV wide at half its height in the cold, and 0.22 eV at 300 K. The classical barrier to capture and the Huang–Rhys factor are too sensitive to the small forces that were left on the initial structure to be given. Any error in HSE06's gap passes into these energies. Stiff modes rule the phonons' mean energy, so a Huang–Rhys factor made from it would be a lower bound. In our tests in GaN, this method's emission peaks were 0.15 to 0.9 eV too low.", "The remaining notes are on the crystal's structure and ground state.", "The crystal's relaxation began in space group C2/m with 3 atoms in the primitive cell, and ended within 0.03 Å of the higher symmetry of space group P-3m1.", "At its size, the gap in r²SCAN+rVV10 is typically 20 to 40% too narrow, by our tests, and can be under half the real one."]}, "run_times": {"this_property": ["Our DFT code, r²SCAN single point, 2 runs (3 atoms): 4 s (240 k-points) and 8 s (864 k-points) on 4 vCPUs.", "Our DFT code, r²SCAN single point with band energies, 3 runs (3 atoms, 450 k-points): from 4 s (bands at 47 k-points) to 7 s (bands at 232 k-points) on 4 vCPUs, summing to 15 s.", "Our DFT code, HSE06 single point with band energies (3 atoms, 288 k-points, bands at 3 k-points): 12 s on 16 vCPUs (AMD EPYC).", "Our DFT code, HSE06 single point (3 atoms, 288 k-points): 9 s on 16 vCPUs (Intel Xeon).", "Our DFT code, r²SCAN single point with band energies (3 atoms, 384 k-points, bands at 4 k-points): 4 s on 4 vCPUs (Intel Xeon).", "Our DFT code, r²SCAN DFPT Γ-point phonons, permittivity and Born charges with their ground state (3 atoms, 450 k-points, 1,323-point k-mesh for the density and further k-points of its own for the field's response): 48 s on 4 vCPUs (Intel Xeon).", "pydefect, finite-size charge corrections, 14 runs: 2 to 5 s each on 4 vCPUs, summing to 44 s.", "Our DFT code, r²SCAN+rVV10 relaxation of a supercell's atoms, to compare its spins, 2 runs (53 atoms, 1 k-point): 81 s (3 steps) and 4.0 min (spin-polarised, 5 steps) on 4 vCPUs (Intel Xeon).", "Its runs, timed or not, include those on the perfect crystal, and any on an element, but not those behind its hull of competing phases."]}}